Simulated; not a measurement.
{"formula": "C12H16CaK2N12O16", "space_group": "C2/m", "property": "point defect", "of": {"defect": "Ba on K's site"}, "method": {"name": "HSE06 supercell at one k-point, with the atoms held where r²SCAN+rVV10 left them after a search in PBEsol, and corrected for its size", "program": "VASP 6.6.1, with our DFT code for the band gap and the permittivities, and pydefect 0.10.1 for the correction"}, "notes": ["Charges from +1 to −1 were calculated, in a supercell of 118 atoms whose images lie 10.5 Å apart. There, at one mean-value k-point, away from Γ, VASP relaxed ten defect structures with PBEsol, and then, with r²SCAN+rVV10, the best at each charge that the defect held. A relaxation stops, often at its first step in the second functional, once it is predicted to gain under 4 meV more in the first or 8 meV in the second, and that gain is counted. One that runs out of steps may have up to 50 meV left. The size correction (after Kumagai and Oba) uses a static permittivity of 4.0 to 9.0 by axis.", "Only the nearest neighbours are listed, so longer bonds may be left out.", "The remaining notes are on the crystal's structure and ground state.", "The gap in r²SCAN+rVV10 is typically 20 to 30% too narrow, by our tests."], "caution": "Some of these results are doubtful; see the notes after them.", "structure": {"cell": {"a": 10.487, "b": 16.267, "c": 6.841, "beta": 97.97}, "sites": [["K", "4i", 0.3602, 0, 0.2213], ["Ca", "2a", 0, 0, 0], ["C", "4g", 0, 0.3208, 0], ["C", "4h", 0, 0.3141, 0.5], ["C", "8j", 0.1024, 0.1832, 0.5909], ["C", "8j", 0.1032, 0.1901, 0.0906], ["O", "4g", 0, 0.3962, 0], ["O", "4h", 0, 0.3894, 0.5], ["O", "4i", 0.1058, 0, 0.3318], ["O", "4i", 0.1923, 0, 0.8579], ["O", "8j", 0.1997, 0.1476, 0.676], ["O", "8j", 0.1999, 0.1538, 0.1748], ["N", "4g", 0, 0.1489, 0], ["N", "4h", 0, 0.1414, 0.5], ["N", "8j", 0.1009, 0.2681, 0.59], ["N", "8j", 0.1005, 0.2751, 0.0911], ["H", "8j", 0.0753, 0.0482, 0.398], ["H", "8j", 0.1787, 0.2986, 0.6681], ["H", "8j", 0.1776, 0.306, 0.1687], ["H", "8j", 0.2018, 0.0487, 0.7766]], "relaxed_in": "r²SCAN+rVV10", "starting_structure": "a measured one from the Crystallography Open Database"}, "values": {"host_band_gap_eV": 6.2, "stable_charges": [1, 0], "further_charges_may_be_stable": true, "transition_levels": [{"charges": "+1/0", "above_valence_band_eV": 5.6, "below_conduction_band_eV": 0.61}]}, "ground_state": {"method": "r²SCAN+rVV10", "program": "our DFT code", "energy_above_hull_meV_per_atom": 6, "magnetic_order": "none"}, "notes_on_the_results": {"notes": ["VASP then ran HSE06 on two of the defect's structures and on the perfect cell, with the atoms held. Those are the states that were stable in r²SCAN or might become so, and the hybrid hasn't tested any other charge. The valence-band top is the perfect cell's highest level, moved by r²SCAN's step from its k-point to the true top, and the gap of 6.2 eV is HSE06's by our DFT code.", "As the Fermi level rises through the gap, the defect's charge goes from +1 to 0. (+1/0) lies 5.60 eV above the valence-band top and 0.61 eV below the conduction-band bottom. No negative state was found to be stable in the gap (but no starting structure put a second electron into the first one's distortion).", "Counting from the valence-band top, the study from r²SCAN+rVV10's energies, in the same gap, has (+1/0) at 4.73 eV. That study's energy at a charge of 0 isn't plain r²SCAN's, whose self-interaction tends to spread a carrier. The trapped electron's energy is taken from its orbital, as calculated in the same structure without that carrier.", "At a charge of +1, it has 8 O at 2.75 to 2.90 Å and 4 H at 3.38 Å, where K had 8 O at 2.81 to 3.01 Å and 4 H at 3.35 to 3.40 Å. At a charge of 0, with one unpaired electron and 54% of the atoms' spin on one C, it has 8 O at 2.76 to 2.92 Å and 4 H at 3.32 to 3.44 Å, where K had 8 O at 2.81 to 3.01 Å and 4 H at 3.35 to 3.40 Å.", "With self-interaction taken out, the study in r²SCAN traps an electron 1.47 eV from the conduction-band bottom, at a charge of 0. Methods can differ by half an eV or more on such a carrier, even on one structure.", "At a charge of −1 the extra electrons spread widely from each of the search's usual starting structures that settled in PBEsol, whose conduction band lies too low. So four distorted starting structures were relaxed again at a k-point where that band lies 0.12 eV higher. None gave a settled structure with those electrons localised in the gap. A DX centre isn't ruled out.", "HSE06 often makes so wide a gap too narrow, by a few tenths of an eV or, in the widest, by over 2 eV, so levels may lie further from one edge or both than is given, and one just inside the true gap may be missed."], "on_the_method": {"known_error": "Twenty donors' levels were 0.13 eV from measured ones on average, but the eight deeper than 0.1 eV were 0.3 off and the worst 1.2."}}, "run_times": {"this_property": ["Our DFT code, r²SCAN single point, 2 runs (59 atoms): 14 s (24 k-points) and 21 s (80 k-points) on 16 vCPUs (AMD EPYC).", "Our DFT code, r²SCAN single point with band energies, 3 runs (59 atoms): from 17 s (24 k-points, bands at 32 k-points) to 23 s (36 k-points, bands at 4 k-points) on 16 vCPUs, summing to 62 s.", "Our DFT code, HSE06 single point with band energies (59 atoms, 12 k-points, bands at 3 k-points): 5.1 min on 16 vCPUs (Intel Xeon).", "Our DFT code, r²SCAN DFPT Γ-point phonons, permittivity and Born charges with their ground state (59 atoms, 24 k-points, further k-points of its own for the field's response): 4.2 min on 16 vCPUs (Intel Xeon).", "pydefect, finite-size charge corrections, 19 runs: 2 to 6 s each on 4 vCPUs, summing to 54 s.", "Its runs, timed or not, include those on the perfect crystal, and the semilocal search for the defect's structures."]}}